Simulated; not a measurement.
{"formula": "Ba6Al4(B6O13)(B6O14)(BO3)2", "space_group": "P-1", "property": "relaxed structure and ground state", "method": {"name": "HSEsol", "program": "dft", "in_general": "The crystal is relaxed with density functional theory in a plane-wave PAW code, using HSEsol, a hybrid of PBEsol with a quarter of exact exchange at short range, with spin. DFT starts from a learned potential's guess (PET-MAD or PET-OMat) where that lies near the starting structure, and from the starting structure too where the guess goes far. A few collinear magnetic orders are tried wherever a moment survives, and the relaxation keeps the starting symmetry unless such an order lowers it. All this is at 0 K, for perfectly ordered crystals, without zero-point energy, spin–orbit coupling, a Hubbard U or long-range dispersion forces. Here r²SCAN relaxes each crystal first and searches its magnetic orders. HSEsol then relaxes it again on a coarser k-mesh, and its energy is corrected to the usual mesh by the change that r²SCAN shows between the two. In HSE06, where we tested it, that leaves an error of about 2 meV per atom in an insulator, and up to 20 in a metal. Where both functionals give a crystal no moments and a gap of over 0.15 eV, and r²SCAN shows that the coarser mesh displaces its structure, that is corrected in the same way.", "caveats": ["HSEsol keeps HSE06's screening length, which HSE06's authors chose partly by its agreement with 13 solids' measured band gaps, and this crystal may have been among them."]}, "structure": {"cell": {"a": 6.982, "b": 13.819, "c": 14.614, "alpha": 86.6, "beta": 89.13, "gamma": 83.62}, "sites": [["Ba", "2i", 0.0464, 0.1455, 0.2427], ["Ba", "2i", 0.0543, 0.6395, 0.2417], ["Ba", "2i", 0.2076, 0.9044, 0.4534], ["Ba", "2i", 0.2142, 0.4083, 0.4526], ["Ba", "2i", 0.4255, 0.8868, 0.1758], ["Ba", "2i", 0.4356, 0.3912, 0.172], ["Al", "2i", 0.0504, 0.5926, 0.9662], ["Al", "2i", 0.0622, 0.1787, 0.9572], ["Al", "2i", 0.2814, 0.6416, 0.6269], ["Al", "2i", 0.2886, 0.14, 0.6276], ["B", "2i", -0.0027, 0.6093, 0.7704], ["B", "2i", 0.009, 0.1146, 0.7735], ["B", "2i", 0.1546, 0.6716, 0.4448], ["B", "2i", 0.1582, 0.1698, 0.4465], ["B", "2i", 0.2293, 0.3675, 0.9328], ["B", "2i", 0.2523, 0.8624, 0.9243], ["B", "2i", 0.4149, 0.4454, 0.6471], ["B", "2i", 0.4207, 0.1181, 0.0344], ["B", "2i", 0.426, 0.6256, 0.0347], ["B", "2i", 0.4278, 0.944, 0.6473], ["B", "2i", 0.428, 0.7242, 0.3393], ["B", "2i", 0.4283, 0.2274, 0.339], ["B", "2i", 0.4747, 0.3736, 0.803], ["B", "2i", 0.4986, 0.1262, 0.1996], ["O", "2i", 0.0489, 0.3652, 0.141], ["O", "2i", 0.0493, 0.8449, 0.1435], ["O", "2i", 0.0676, 0.857, 0.9464], ["O", "2i", 0.0683, 0.594, 0.4243], ["O", "2i", 0.0768, 0.092, 0.422], ["O", "2i", 0.0788, 0.3035, 0.9633], ["O", "2i", 0.0955, 0.9494, 0.2622], ["O", "2i", 0.1098, 0.4501, 0.2711], ["O", "2i", 0.1162, 0.4612, 0.9497], ["O", "2i", 0.1442, 0.6545, 0.727], ["O", "2i", 0.1667, 0.1504, 0.7318], ["O", "2i", 0.162, 0.1964, 0.5355], ["O", "2i", 0.1705, 0.7019, 0.5318], ["O", "2i", 0.2258, 0.7293, 0.373], ["O", "2i", 0.2322, 0.2312, 0.3789], ["O", "2i", 0.2882, 0.6257, 0.9714], ["O", "2i", 0.2964, 0.1178, 0.9652], ["O", "2i", 0.2907, 0.3519, 0.8403], ["O", "2i", 0.3079, 0.8601, 0.8349], ["O", "2i", 0.3415, 0.5219, 0.5917], ["O", "2i", 0.3505, 0.0202, 0.5931], ["O", "2i", 0.3743, 0.1028, 0.1244], ["O", "2i", 0.3954, 0.5987, 0.1253], ["O", "2i", 0.3894, 0.8712, 0.9901], ["O", "2i", 0.3967, 0.351, 0.9942], ["O", "2i", 0.4076, 0.2105, 0.2409], ["O", "2i", 0.4209, 0.7073, 0.2414], ["O", "2i", 0.4452, 0.853, 0.6152], ["O", "2i", 0.4524, 0.3562, 0.6115], ["O", "2i", 0.4495, 0.459, 0.737], ["O", "2i", 0.487, 0.9582, 0.7344], ["O", "2i", 0.4934, 0.8173, 0.3528], ["O", "2i", 0.5014, 0.6805, 0.6515]], "relaxed_in": "HSEsol", "starting_structure": "a measured one from the Crystallography Open Database", "before_relaxation": {"space_group": "P-1", "cell": {"a": 7.007, "b": 13.88, "c": 14.702, "alpha": 86.48, "beta": 88.99, "gamma": 83.46}, "sites": [["Ba", "2i", 0.0414, 0.1458, 0.2423], ["Ba", "2i", 0.0496, 0.6409, 0.242], ["Ba", "2i", 0.2122, 0.9055, 0.4539], ["Ba", "2i", 0.2159, 0.408, 0.4531], ["Ba", "2i", 0.428, 0.8879, 0.175], ["Ba", "2i", 0.4365, 0.3904, 0.172], ["Al", "2i", 0.0504, 0.5927, 0.965], ["Al", "2i", 0.0606, 0.1786, 0.9574], ["Al", "2i", 0.2824, 0.6418, 0.6267], ["Al", "2i", 0.2862, 0.1408, 0.6279], ["B", "2i", 0.0008, 0.6096, 0.7693], ["B", "2i", 0.009, 0.1146, 0.7731], ["B", "2i", 0.1579, 0.671, 0.4459], ["B", "2i", 0.1603, 0.1692, 0.4467], ["B", "2i", 0.2328, 0.3674, 0.932], ["B", "2i", 0.2532, 0.8631, 0.9257], ["B", "2i", 0.4165, 0.4451, 0.6478], ["B", "2i", 0.4184, 0.1189, 0.0344], ["B", "2i", 0.4239, 0.6253, 0.0346], ["B", "2i", 0.4251, 0.9444, 0.6487], ["B", "2i", 0.4297, 0.7249, 0.3384], ["B", "2i", 0.431, 0.2268, 0.3397], ["B", "2i", 0.4791, 0.3731, 0.8033], ["B", "2i", 0.4978, 0.1275, 0.1992], ["O", "2i", 0.0455, 0.3628, 0.1416], ["O", "2i", 0.0495, 0.8474, 0.1429], ["O", "2i", 0.0704, 0.8541, 0.9475], ["O", "2i", 0.0718, 0.5944, 0.4251], ["O", "2i", 0.0781, 0.0927, 0.4229], ["O", "2i", 0.0804, 0.3062, 0.963], ["O", "2i", 0.0959, 0.9496, 0.2626], ["O", "2i", 0.1057, 0.45, 0.2699], ["O", "2i", 0.1167, 0.4602, 0.9514], ["O", "2i", 0.1481, 0.6542, 0.7271], ["O", "2i", 0.1618, 0.1524, 0.731], ["O", "2i", 0.1637, 0.197, 0.5353], ["O", "2i", 0.1713, 0.7014, 0.5326], ["O", "2i", 0.2299, 0.7291, 0.3744], ["O", "2i", 0.2335, 0.2306, 0.3796], ["O", "2i", 0.2888, 0.6241, 0.9712], ["O", "2i", 0.2939, 0.117, 0.9666], ["O", "2i", 0.2939, 0.3541, 0.84], ["O", "2i", 0.3095, 0.8564, 0.8363], ["O", "2i", 0.3438, 0.5227, 0.5926], ["O", "2i", 0.3489, 0.0215, 0.5949], ["O", "2i", 0.373, 0.1035, 0.1245], ["O", "2i", 0.3898, 0.5997, 0.1251], ["O", "2i", 0.3916, 0.869, 0.9908], ["O", "2i", 0.3989, 0.3515, 0.9935], ["O", "2i", 0.407, 0.2103, 0.2415], ["O", "2i", 0.4196, 0.7079, 0.2417], ["O", "2i", 0.4431, 0.8547, 0.616], ["O", "2i", 0.448, 0.356, 0.6131], ["O", "2i", 0.4587, 0.4586, 0.7366], ["O", "2i", 0.4843, 0.9577, 0.7363], ["O", "2i", 0.4966, 0.8169, 0.3523], ["O", "2i", 0.4998, 0.6813, 0.6508]]}}, "values": {"volume_Å3_per_atom": 12.27, "density_g_per_cm3": 3.83, "formation_energy_eV_per_atom": -2.929, "band_gap_eV": 6.27, "least_direct_gap_eV": 6.27, "magnetic_order": "none"}, "measured": ["The calculation began from the structure of COD 1560698 (Chen et al., Journal of Solid State Chemistry, 2016, doi:10.1016/j.jssc.2016.10.014)."], "notes_on_the_results": {"notes": ["Relaxed Ba₆Al₄(B₆O₁₃)(B₆O₁₄)(BO₃)₂: space group P-1, 114 atoms in the primitive cell, 12.27 Å³ per atom, 3.83 g/cm³", "Neighbours: Ba1 and Ba2 have 9 O at 2.61 to 3.30 Å [1 more O at 3.42 to 3.48 Å]. Ba3 and Ba4 have 10 O at 2.65 to 3.41 Å [more O from 3.85 Å]. Ba5 has 9 O at 2.61 to 3.15 Å [1 more O at 3.67 Å]. Ba6 has 9 O (8 at 2.66 to 2.89 and 1 at 3.29 Å) [1 more O at 3.73 Å]. Al1 has 5 O at 1.76 to 1.95 Å. Al2, Al3 and Al4 have 4 O at 1.72 to 1.77 Å [AlO₄ tetrahedron, angles 103 to 117°]. B1, B2, B3, B4, B6, B7, B8, B9 and B10 have 3 O at 1.33 to 1.40 Å. B5, B11, B12, B13 and B14 have 4 O at 1.43 to 1.49 Å. O1, O20 and O21 have 1 B at 1.35 to 1.39 Å, 1 Al at 1.76 to 1.77 Å (B–O–Al 125 to 132°) and 2 Ba (1 at 2.81 to 2.92 and 1 at 3.30 to 3.41 Å). O2, O10, O12 and O13 have 1 B at 1.37 to 1.40 Å, 1 Al at 1.72 to 1.74 Å (B–O–Al 130 to 137°) and 2 Ba at 2.80 to 3.29 Å. O3, O16 and O17 have 1 B at 1.33 to 1.34 Å, 1 Al at 1.74 to 1.77 Å (B–O–Al 127 to 138°) and 1 Ba at 2.81 to 2.89 Å. O4, O5, O7 and O8 have 1 B at 1.34 to 1.35 Å and 3 Ba at 2.61 to 2.92 Å. O6 has 1 B at 1.49 Å, 2 Al at 1.75 and 1.95 Å and 1 Ba at 3.18 Å. O9 has 1 B at 1.47 Å and 2 Al at 1.85 and 1.86 Å. O11 has 1 B at 1.38 Å, 1 Al at 1.74 Å (B–O–Al 137°) and 2 Ba at 3.15 and 3.18 Å. O14, O15, O22, O23, O26 and O27 have 2 B at 1.36 to 1.49 Å (120 to 130° apart) and 2 Ba at 2.61 to 3.02 Å. O18, O19, O24, O25, O28, O29, O30 and O31 have 2 B at 1.36 to 1.48 Å (117 to 125° apart) and 1 Ba at 2.69 to 2.92 Å. O32 and O33 have 1 B at 1.43 to 1.44 Å, 1 Al at 1.73 Å (B–O–Al 136°) and 2 Ba at 2.68 to 2.73 Å. The shortest Al–Al distance is 2.85 Å, Ba–B 3.11 Å, Ba–Al 3.50 Å and Ba–Ba 3.98 Å.", "Formation energy: −2.929 eV per atom, from bcc Ba (space group Im-3m), fcc Al (space group Fm-3m), α-rhombohedral B (space group R-3m) and O₂ molecules.", "Magnetism: no moments.", "r²SCAN had relaxed the crystal to 12.56 Å³ per atom.", "Band gap (HSEsol): 6.27 eV, direct, at Γ. On this structure r²SCAN's gap is 5.25 eV, and direct."]}, "run_times": {"this_calculation": ["The learned potential PET-MAD, first guess at the structure, which DFT may not use (114 atoms): 1.8 min on 4 vCPUs (AMD EPYC).", "r²SCAN single point, 4 runs (114 atoms): from 12 s (3 k-points) to 92 s (32 k-points) on 16 vCPUs (AMD EPYC), summing to 3.5 min.", "r²SCAN relaxation (114 atoms, 8 k-points, 8 steps): 67 s on 16 vCPUs (AMD EPYC).", "HSEsol relaxation (114 atoms, 3 k-points, 10 steps): 50 min on 32 vCPUs (AMD EPYC).", "r²SCAN single point with band energies, 2 runs (114 atoms, 8 k-points): 32 s (bands at 7 k-points) and 1.9 min (bands at 42 k-points) on 16 vCPUs (AMD EPYC).", "HSEsol single point (114 atoms, 3 k-points): 3.4 min on 32 vCPUs (AMD EPYC).", "Together these used 30 vCPU-hours."]}}